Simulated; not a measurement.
{"material": "amorphous SiO₂/largely crystalline HfO₂ with an oxide layer of 75% W and 25% Na", "family": "dipole layers between amorphous silica and largely crystalline hafnia", "design": {"dopant": "W", "codopant": "Na", "share": 25}, "added_cations_1e14_per_cm2": {"Na": 1.81, "W": 5.44}, "method": "Learned potentials made this structure. NEP89 quenched the two films, and PET-MAD relaxed them, and then, with every mass set to 25 u, melted the middle of the stack at 5000 K, held it at 3200 K for 4.5 ps, cooled it to 1400 K in 9 ps and then to 100 K, and relaxed it. r²SCAN at 500 eV (PAW, Γ point, dipole correction) then relaxed it for up to 12 steps, towards 0.12 eV/Å. Atoms tagged 0 stayed where the potentials put them, and those tagged 2 moved as one body. The undoped stacks' and crystalline oxides' values were calculated beforehand in the DFT code, with the same PAW files. A threshold shift is the vacuum step of a blank, which is the same stack with a layer of HfO₂, less this stack's.", "check_against_measurements": "This method missed its check: for six elements, differences between mean shifts were 0.32 V off, where 0.25 was allowed and predicting no change gives 0.44. That supports a large change's direction, and not its size. The other quantities are unchecked. No measured shift was compared for Na. No measured shift was compared for W.", "limits": "There is no silicon channel, gate metal or fixed charge, and the layer was put at the interface by hand. The potentials have no explicit long-range electrostatics. PET-MAD's energies favour large dipoles more than r²SCAN's do, so it probably exaggerates differences between layers. The slab's free faces can set its gap. The melt's height is fixed by an assumed volume for each oxide, which the added thickness mostly repeats.", "note": "This is one small glass. Its step scatters from glass to glass by 0.6 to 1.2 V, depending on the layer, so only the mean of many is a prediction. A state's shares are as the DFT code divides it among the atoms, and another division would give other shares.", "zero_of_the_shifts": "The blank only adds HfO₂ to HfO₂, which should shift nothing, yet its vacuum step lies 0.26 ± 0.05 V from that of the stack with no layer, for an unknown cause. So the zero of these shifts is unsure by about that much, and those from the blank were mostly more negative than the measured ones.", "threshold_shift_of_all_cells_V": {"mean": -0.614, "standard_error": 0.08, "cells": 126, "mean_from_the_stack_with_no_layer": -0.355}, "r2SCAN": {"vacuum_step_hafnia_less_silica_eV": -0.56, "slab_gap_eV": 2.925, "highest_filled_state_shares": {"O": 0.95, "Si": 0.0, "Hf": 0.05, "W": 0.0, "Na": 0.0}, "lowest_empty_state_shares": {"O": 0.39, "Si": 0.0, "Hf": 0.02, "W": 0.59, "Na": 0.0}, "threshold_shift_V": -0.99, "largest_force_left_eV_per_angstrom": 0.127, "dopants": {"Na": {"effective_coordination_number": 4.36, "oxygen_bond_angstrom": 2.423, "share_of_its_oxygens_on_Si": 0.11, "share_of_its_oxygens_on_Hf": 0.22}, "W": {"effective_coordination_number": 4.42, "oxygen_bond_angstrom": 1.835, "share_of_its_oxygens_on_Si": 0.0, "share_of_its_oxygens_on_Hf": 0.48}}, "Si_O_Si_bridges": 48, "oxygens_on_one_Si": 0, "O_O_bonds": 0}, "structure_from_the_learned_potentials": {"cell_angstrom": [10.5, 10.5, 30.0], "elements": "O O Si O O O O O O O Si O O O Si Si O O Si Si O O Si Si O O Si O Si Si O Si Si Si Si Si O Si Si O Si O Si O O O O O Si O O O O O O Si O O O O O O O Si O O Si O O O O O Hf O O Hf O O O O O Hf Hf Hf O Hf O O O O Hf O O O Hf O O Hf Hf O O O O O O O Hf O O O Hf Hf Hf O O O O O O O O Hf O O O Hf Hf Hf O Hf O Hf O O Hf O O O O Hf Hf Hf O O W O W O O O O O Na O W W O Na O O W O O O O W O O O O O", "tags": "010111010010110100001001011111000111000000000101000011110111110111111000211212212211112222212211112211211212211121122121221121121222211211221221111111111111111111111111111", "positions_angstrom": [[8.918, 8.432, 8.264], [2.973, 10.079, 12.161], [9.775, 1.052, 7.03], [7.877, 10.263, 10.068], [9.625, 8.248, 10.695], [5.416, 0.688, 10.944], [4.837, 8.443, 7.862], [9.836, 6.54, 12.843], [6.283, 1.078, 8.478], [0.777, 1.049, 6.443], [6.652, 7.962, 11.848], [5.702, 6.305, 5.433], [0.887, 10.386, 10.575], [4.797, 6.597, 9.839], [7.134, 6.383, 6.305], [1.323, 10.185, 12.132], [3.78, 4.45, 5.178], [2.109, 9.531, 5.318], [1.842, 8.138, 6.159], [5.511, 2.351, 7.832], [8.003, 8.395, 12.7], [2.535, 3.349, 7.132], [4.111, 5.93, 5.829], [7.909, 3.902, 10.278], [6.579, 3.515, 7.609], [0.372, 9.005, 12.788], [0.528, 1.257, 9.794], [4.008, 4.969, 11.692], [9.601, 8.06, 12.306], [8.402, 8.742, 9.749], [4.159, 5.885, 7.453], [8.142, 3.76, 7.331], [2.794, 3.078, 8.701], [0.768, 2.536, 12.344], [2.5, 4.502, 11.226], [10.204, 5.103, 12.183], [8.94, 2.442, 6.73], [2.239, 0.499, 6.016], [9.228, 8.556, 6.673], [8.087, 7.658, 5.904], [5.133, 6.892, 8.296], [8.111, 5.044, 6.306], [3.501, 2.99, 5.867], [4.367, 2.756, 8.9], [4.866, 2.257, 6.358], [0.004, 2.332, 10.895], [2.849, 6.98, 5.51], [6.43, 4.591, 10.43], [3.508, 9.333, 8.191], [3.264, 0.193, 7.297], [6.653, 6.576, 7.848], [2.259, 8.384, 7.728], [7.121, 7.878, 10.275], [1.183, 5.414, 11.521], [2.268, 3.091, 12.001], [4.332, 9.967, 11.218], [0.204, 7.961, 6.216], [2.479, 4.356, 9.617], [7.534, 2.322, 10.517], [6.092, 6.467, 12.194], [5.322, 8.894, 11.954], [1.934, 6.06, 17.439], [8.663, 4.085, 8.842], [6.771, 0.959, 10.043], [3.666, 9.629, 9.767], [8.914, 4.677, 11.286], [5.345, 5.631, 11.011], [1.888, 1.832, 9.156], [10.47, 3.75, 13.092], [9.102, 10.183, 6.421], [2.8, 1.732, 5.085], [9.939, 0.973, 8.65], [10.336, 7.965, 24.488], [5.054, 10.363, 21.136], [6.9, 5.243, 19.422], [6.836, 2.718, 24.491], [4.281, 8.428, 16.736], [1.589, 4.011, 24.863], [3.336, 1.242, 23.101], [5.125, 7.808, 21.092], [10.334, 9.217, 22.905], [3.336, 2.716, 24.489], [5.229, 1.198, 19.495], [10.322, 8.933, 20.74], [10.351, 2.284, 19.223], [8.782, 6.238, 19.473], [8.586, 1.572, 24.915], [3.336, 6.493, 23.103], [6.837, 6.492, 23.103], [8.584, 9.261, 24.863], [8.586, 5.38, 23.39], [8.515, 10.354, 21.224], [10.337, 6.495, 23.099], [1.585, 1.57, 24.913], [1.455, 1.055, 19.571], [6.945, 3.845, 16.983], [1.964, 0.866, 17.493], [10.365, 3.664, 20.809], [3.336, 7.966, 24.49], [5.085, 1.57, 24.914], [1.561, 10.354, 21.275], [1.576, 7.786, 21.106], [10.335, 1.244, 23.102], [0.888, 1.037, 12.94], [2.282, 9.618, 19.096], [5.086, 6.82, 24.915], [5.076, 6.284, 19.695], [6.835, 9.216, 22.906], [10.335, 3.967, 22.908], [8.614, 2.567, 21.037], [6.811, 8.998, 20.78], [8.644, 1.147, 19.51], [6.837, 7.965, 24.49], [3.814, 2.542, 14.59], [10.392, 5.008, 19.305], [5.082, 4.011, 24.863], [8.582, 4.012, 24.865], [6.91, 2.342, 19.242], [6.836, 1.243, 23.103], [5.184, 2.608, 21.037], [8.588, 6.82, 24.915], [5.086, 0.13, 23.39], [8.486, 7.813, 20.789], [1.558, 2.55, 21.073], [3.336, 3.966, 22.905], [3.349, 3.541, 20.836], [6.909, 3.736, 20.812], [1.584, 0.13, 23.387], [5.071, 5.077, 21.291], [5.086, 5.38, 23.39], [5.085, 9.26, 24.863], [8.584, 0.131, 23.39], [6.835, 3.965, 22.907], [1.649, 5.08, 21.219], [3.289, 8.876, 20.786], [1.584, 9.261, 24.861], [10.204, 10.285, 19.258], [8.666, 5.105, 21.24], [3.336, 9.215, 22.906], [10.336, 2.716, 24.491], [1.569, 6.336, 19.593], [1.585, 5.381, 23.39], [1.584, 6.82, 24.915], [6.948, 10.232, 19.101], [6.845, 2.01, 16.684], [8.521, 6.042, 17.362], [2.804, 9.569, 17.248], [3.371, 7.359, 19.353], [5.119, 5.734, 17.496], [6.476, 7.808, 18.955], [3.462, 4.822, 19.232], [2.867, 3.355, 17.071], [10.338, 0.464, 16.445], [7.03, 5.44, 14.912], [5.949, 9.003, 17.492], [6.939, 5.71, 16.601], [1.469, 8.681, 16.666], [5.21, 4.128, 13.876], [4.573, 9.937, 18.483], [8.454, 1.391, 17.33], [3.358, 5.102, 17.029], [6.612, 7.604, 16.438], [5.156, 1.774, 17.358], [3.638, 5.298, 15.337], [10.424, 7.506, 19.237], [2.784, 1.884, 15.819], [3.344, 1.891, 19.513], [6.598, 10.284, 16.488], [3.314, 0.075, 15.685], [1.178, 2.046, 15.217], [6.815, 2.079, 14.974]]}, "structure_after_r2SCAN": {"cell_angstrom": [10.5, 10.5, 30.0], "elements": "O O Si O O O O O O O Si O O O Si Si O O Si Si O O Si Si O O Si O Si Si O Si Si Si Si Si O Si Si O Si O Si O O O O O Si O O O O O O Si O O O O O O O Si O O Si O O O O O Hf O O Hf O O O O O Hf Hf Hf O Hf O O O O Hf O O O Hf O O Hf Hf O O O O O O O Hf O O O Hf Hf Hf O O O O O O O O Hf O O O Hf Hf Hf O Hf O Hf O O Hf O O O O Hf Hf Hf O O W O W O O O O O Na O W W O Na O O W O O O O W O O O O O", "tags": "010111010010110100001001011111000111000000000101000011110111110111111000211212212211112222212211112211211212211121122121221121121222211211221221111111111111111111111111111", "positions_angstrom": [[8.918, 8.432, 8.264], [2.974, 10.104, 12.175], [9.775, 1.052, 7.03], [7.876, 10.269, 10.063], [9.638, 8.271, 10.698], [5.415, 0.682, 10.94], [4.837, 8.443, 7.862], [9.824, 6.57, 12.83], [6.283, 1.078, 8.478], [0.777, 1.049, 6.443], [6.657, 7.98, 11.829], [5.702, 6.305, 5.433], [0.876, 10.437, 10.636], [4.823, 6.624, 9.844], [7.134, 6.383, 6.305], [1.321, 10.24, 12.19], [3.78, 4.45, 5.178], [2.109, 9.531, 5.318], [1.842, 8.138, 6.159], [5.511, 2.351, 7.832], [7.997, 8.434, 12.674], [2.535, 3.349, 7.132], [4.111, 5.93, 5.829], [7.895, 3.912, 10.279], [6.579, 3.515, 7.609], [0.354, 9.052, 12.81], [0.521, 1.279, 9.81], [3.963, 5.047, 11.657], [9.6, 8.098, 12.312], [8.412, 8.752, 9.752], [4.159, 5.885, 7.453], [8.142, 3.76, 7.331], [2.794, 3.078, 8.701], [0.775, 2.579, 12.362], [2.484, 4.532, 11.212], [10.186, 5.129, 12.176], [8.94, 2.442, 6.73], [2.239, 0.499, 6.016], [9.228, 8.556, 6.673], [8.087, 7.658, 5.904], [5.133, 6.892, 8.296], [8.111, 5.044, 6.306], [3.501, 2.99, 5.867], [4.367, 2.756, 8.9], [4.866, 2.257, 6.358], [0.001, 2.35, 10.917], [2.849, 6.98, 5.51], [6.416, 4.601, 10.419], [3.508, 9.333, 8.191], [3.264, 0.193, 7.297], [6.653, 6.576, 7.848], [2.259, 8.384, 7.728], [7.137, 7.874, 10.265], [1.154, 5.43, 11.497], [2.268, 3.125, 11.998], [4.319, 9.974, 11.216], [0.204, 7.961, 6.216], [2.46, 4.359, 9.603], [7.528, 2.328, 10.51], [6.112, 6.473, 12.2], [5.307, 8.879, 11.922], [2.525, 7.496, 17.739], [8.663, 4.085, 8.842], [6.769, 0.961, 10.045], [3.647, 9.635, 9.767], [8.889, 4.695, 11.289], [5.333, 5.633, 11.015], [1.882, 1.835, 9.156], [10.449, 3.783, 13.09], [9.102, 10.183, 6.421], [2.8, 1.732, 5.085], [9.939, 0.973, 8.65], [10.921, 9.322, 24.807], [5.637, 11.74, 21.449], [7.487, 6.633, 19.752], [7.42, 4.074, 24.809], [4.806, 9.81, 17.109], [2.173, 5.368, 25.181], [3.92, 2.599, 23.42], [5.71, 9.177, 21.425], [10.919, 10.574, 23.223], [3.921, 4.073, 24.807], [5.8, 2.602, 19.822], [10.907, 10.317, 21.06], [10.929, 3.669, 19.546], [9.369, 7.627, 19.806], [9.171, 2.929, 25.234], [3.92, 7.85, 23.422], [7.422, 7.849, 23.421], [9.169, 10.618, 25.181], [9.171, 6.737, 23.709], [9.09, 11.73, 21.54], [10.922, 7.852, 23.418], [2.17, 2.927, 25.232], [2.032, 2.441, 19.857], [7.548, 5.264, 17.319], [2.51, 2.268, 17.77], [10.949, 5.038, 21.128], [3.921, 9.323, 24.809], [5.67, 2.927, 25.233], [2.17, 11.724, 21.564], [2.158, 9.164, 21.42], [10.92, 2.6, 23.421], [0.93, 1.106, 13.027], [2.805, 10.938, 19.345], [5.671, 8.177, 25.233], [5.655, 7.655, 20.014], [7.42, 10.573, 23.225], [10.92, 5.324, 23.227], [9.197, 3.944, 21.364], [7.383, 10.376, 21.112], [9.228, 2.531, 19.837], [7.422, 9.322, 24.808], [4.345, 3.965, 14.88], [10.976, 6.395, 19.626], [5.666, 5.368, 25.182], [9.167, 5.369, 25.183], [7.497, 3.734, 19.561], [7.421, 2.6, 23.422], [5.761, 3.985, 21.361], [9.173, 8.177, 25.234], [5.67, 1.487, 23.708], [9.061, 9.197, 21.102], [2.134, 3.914, 21.386], [3.92, 5.323, 23.224], [3.917, 4.916, 21.154], [7.493, 5.113, 21.132], [2.169, 1.487, 23.706], [5.627, 6.442, 21.596], [5.67, 6.737, 23.709], [5.67, 10.617, 25.182], [9.169, 1.488, 23.708], [7.42, 5.322, 23.226], [2.25, 6.447, 21.528], [3.871, 10.252, 21.098], [2.169, 10.618, 25.18], [10.777, 11.668, 19.58], [9.252, 6.476, 21.559], [3.921, 10.572, 23.224], [10.921, 4.073, 24.809], [2.144, 7.723, 19.915], [2.17, 6.738, 23.709], [2.169, 8.177, 25.234], [7.517, 11.615, 19.414], [7.434, 3.431, 17.033], [9.079, 7.493, 17.697], [3.34, 10.958, 17.526], [3.955, 8.719, 19.703], [5.689, 7.094, 17.832], [7.025, 9.21, 19.288], [4.032, 6.168, 19.5], [3.222, 4.754, 17.251], [10.86, 1.705, 16.673], [7.605, 6.878, 15.259], [6.498, 10.425, 17.847], [7.494, 7.137, 16.949], [1.997, 10.191, 16.797], [5.988, 5.386, 14.336], [5.125, 11.354, 18.822], [9.04, 2.788, 17.657], [3.894, 6.457, 17.356], [7.14, 9.024, 16.786], [5.746, 3.233, 17.705], [4.27, 6.712, 15.692], [11.005, 8.895, 19.563], [3.286, 3.234, 16.04], [3.917, 3.281, 19.817], [7.131, 11.706, 16.831], [4.014, 1.506, 16.049], [1.758, 3.094, 15.246], [7.393, 3.514, 15.314]]}, "run_times": ["melt and quench of 2 cells with the learned potential PET-MAD, 64 runs (171 atoms): 2,325 to 6,696 s each on 4 vCPUs (AMD EPYC, Intel Xeon).", "r²SCAN relaxation, 127 runs (171 atoms): 141 to 1,203 s each on 16 vCPUs (AMD EPYC, Intel Xeon).", "HSE06 single point, 4 runs (171 atoms): 728 to 1,085 s each on 16 vCPUs (AMD EPYC, Intel Xeon)."]}